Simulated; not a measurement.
{"formula": "VP2S6", "space_group": "P1", "property": "phonon spectrum", "method": {"name": "harmonic phonons by finite displacements in r²SCAN+rVV10", "program": "The DFT code for the forces and phonopy 4.13 for the dynamical matrices, with our own scripts for the force constants, their interpolation and the sums", "known_error": "In our tests of r²SCAN on magnetic insulators, mostly with a U, the highest optical frequency at Γ, without any longitudinal shift, was typically 1% from the measured one and at worst 35% (17 crystals), and the entropy, which lacks the spins' part, up to 22% too low (4). Those tests had phonopy's usual interpolation, and not this one, which hasn't been tested against measurement. It's least sure for the softest sound waves, which it can make too stiff or too soft, and so for the displacements, above all in layers, chains or molecules."}, "notes": ["The force constants are from frozen waves at 8 distinct wavevectors, on a superlattice that is at least 11 Å across. One further wave was calculated apart, and the interpolation doesn't use it.", "The LO–TO splitting is from Born charges and ε∞ found by perturbation theory with PBEsol+U, on the crystal as relaxed in PBEsol+U, with a U of 2.4 eV on V, so the longitudinal modes and the highest frequency are less sure than the rest.", "The optical frequencies at Γ are without the shift of the longitudinal modes.", "The sums over the modes are given whether or not the crystal survives to each temperature, and leave out anharmonicity, thermal expansion and the spins' part.", "An instability between the calculated wavevectors could be missed, as could a weak one to a uniform strain.", "The Debye temperature is that of a Debye spectrum with the same mean frequency, and can lie far from the usual one, which rests on the sound waves.", "Wavevectors q are in the reciprocal axes of the conventional cell.", "The remaining notes are on the crystal's structure and ground state.", "Without a U, the gap in r²SCAN+rVV10 of a compound with moments on an open d shell can be several times too narrow.", "r²SCAN+rVV10 can choose the wrong magnetic order, or give one to a crystal that really has none."], "caution": "Some of these results are doubtful; see the notes after them.", "structure": {"cell": {"a": 5.891, "b": 5.93, "c": 7.114, "alpha": 66.01, "beta": 66.42, "gamma": 60.23}, "sites": [["V", "1a", 0, 0, 0], ["P", "1a", 0.6257, 0.5886, 0.1708], ["P", "1a", 0.7286, 0.7024, 0.8281], ["S", "1a", 0.0743, 0.3784, 0.7511], ["S", "1a", 0.2483, 0.8756, 0.2486], ["S", "1a", 0.4088, 0.7568, 0.7513], ["S", "1a", 0.6279, 0.2146, 0.2486], ["S", "1a", 0.7944, 0.0403, 0.7505], ["S", "1a", 0.9165, 0.5908, 0.2485]], "relaxed_in": "r²SCAN+rVV10", "starting_structure": "a calculated one from the Alexandria database"}, "values": {"has_imaginary_modes": false, "highest_frequency_cm-1": 605, "optical_frequencies_at_gamma_cm-1": [113, 120, 129, 141, 147, 168, 188, 200, 204, 222, 233, 262, 266, 273, 281, 293, 357, 387, 434, 529, 538, 555, 583, 587], "highest_longitudinal_frequency_at_gamma_cm-1": 605, "frequencies_at_zone_boundary_cm-1": {"q = (0, 0, 1/2)": [29, 31, 61, 112, 120, 125, 140, 141, 163, 189, 202, 205, 222, 235, 258, 268, 273, 279, 293, 370, 389, 435, 529, 539, 556, 583, 587], "q = (1/2, 0, 0)": [63, 78, 102, 128, 137, 142, 153, 164, 167, 170, 178, 208, 220, 223, 253, 262, 285, 294, 304, 326, 376, 437, 533, 552, 564, 585, 603], "q = (1/2, 1/2, 0)": [63, 81, 103, 130, 140, 149, 152, 158, 164, 170, 176, 207, 220, 225, 249, 262, 285, 297, 302, 329, 376, 437, 534, 550, 562, 586, 601], "q = (0, 1/2, 0)": [63, 81, 97, 118, 134, 144, 153, 156, 163, 168, 186, 201, 217, 231, 250, 265, 276, 296, 319, 325, 378, 440, 527, 555, 568, 588, 589], "q = (1/2, 1/2, 1/2)": [63, 80, 104, 128, 137, 143, 152, 163, 166, 170, 180, 207, 216, 227, 249, 264, 285, 295, 310, 324, 376, 437, 534, 550, 565, 584, 604], "q = (0, 1/2, 1/2)": [63, 85, 101, 117, 133, 148, 153, 155, 162, 166, 183, 199, 223, 230, 253, 263, 274, 298, 312, 327, 378, 441, 528, 555, 567, 585, 589], "q = (1/2, 0, 1/2)": [63, 84, 106, 130, 137, 148, 153, 160, 164, 169, 178, 207, 217, 228, 247, 267, 286, 297, 304, 329, 376, 437, 532, 551, 564, 586, 600]}, "dispersion_cm-1": {"(ζ, 0, 0)": {"ζ = 0": [0, 0, 0, 113, 120, 138, 145, 156, 171, 189, 201, 207, 224, 233, 263, 268, 274, 291, 305, 357, 387, 434, 531, 543, 556, 587, 599], "ζ = 1/4*": [40, 56, 93, 119, 131, 134, 143, 152, 165, 185, 202, 208, 216, 225, 258, 265, 280, 293, 305, 341, 383, 435, 532, 548, 560, 586, 601], "ζ = 1/2": [63, 78, 102, 128, 137, 142, 153, 164, 167, 170, 178, 208, 220, 223, 253, 262, 285, 294, 304, 326, 376, 437, 533, 552, 564, 585, 603]}, "(0, ζ, 0)": {"ζ = 0": [0, 0, 0, 113, 120, 129, 141, 151, 172, 189, 204, 207, 222, 234, 266, 267, 276, 281, 308, 358, 387, 434, 529, 551, 561, 583, 587], "ζ = 1/4*": [40, 56, 93, 116, 120, 136, 143, 144, 172, 175, 202, 206, 217, 228, 263, 267, 276, 287, 312, 341, 383, 437, 529, 553, 565, 585, 588], "ζ = 1/2": [63, 81, 97, 118, 134, 144, 153, 156, 163, 168, 186, 201, 217, 231, 250, 265, 276, 296, 319, 325, 378, 440, 527, 555, 568, 588, 589]}, "(0, 0, ζ)": {"ζ = 0": [0, 0, 0, 113, 120, 129, 142, 147, 169, 190, 200, 204, 222, 233, 262, 267, 273, 281, 293, 365, 387, 435, 529, 538, 555, 583, 587], "ζ = 1/4*": [23, 24, 42, 112, 120, 126, 141, 145, 166, 189, 201, 205, 222, 234, 260, 267, 273, 280, 293, 367, 388, 435, 529, 538, 556, 583, 587], "ζ = 1/2": [29, 31, 61, 112, 120, 125, 140, 141, 163, 189, 202, 205, 222, 235, 258, 268, 273, 279, 293, 370, 389, 435, 529, 539, 556, 583, 587]}}, "density_of_states": {"bin_width_cm-1": 40, "percent_of_modes": [1, 6, 7, 17, 10, 12, 9, 9, 4, 4, 4, 0, 0, 8, 10, 1]}, "mean_frequency_cm-1": 277, "mean_frequency_by_element_cm-1": {"V": 214, "P": 403, "S": 245}, "debye_temperature_of_the_mean_frequency_K": 531, "widest_gap_cm-1": 86, "branch_groups": [{"branches": 21, "range_cm-1": [0, 389], "kinetic_energy_percent": {"S": 74, "V": 14, "P": 12}}, {"branches": 1, "range_cm-1": [434, 441], "kinetic_energy_percent": {"S": 71, "P": 26}}, {"branches": 3, "range_cm-1": [527, 568], "kinetic_energy_percent": {"P": 64, "S": 34}}, {"branches": 2, "range_cm-1": [583, 605], "kinetic_energy_percent": {"P": 67, "S": 33}}], "zero_point_energy_meV_per_atom": 51.5, "vibrational_free_energy_meV_per_atom": {"50 K": 51, "100 K": 49, "200 K": 37, "298 K": 15, "600 K": -89, "1000 K": -284}, "vibrational_entropy_J_per_K_mol_atoms": {"50 K": 1.9, "100 K": 6.8, "200 K": 16.8, "298 K": 24.6, "600 K": 40.4, "1000 K": 52.8}, "isochoric_heat_capacity_J_per_K_mol_atoms": {"50 K": 4.1, "100 K": 10.7, "200 K": 17.9, "298 K": 21.0, "600 K": 23.8, "1000 K": 24.5}, "isochoric_specific_heat_at_298_K_J_per_g_K": 0.618, "mean_on_site_force_constant_N_per_m": {"V": 167, "P": 365, "S": 150}, "rms_displacement_along_one_axis_at_298_K_Å": {"V": 0.098, "P": 0.093, "S": 0.108}, "rms_displacement_along_one_axis_at_0_K_Å": {"V": 0.046, "P": 0.047, "S": 0.055}, "rms_displacement_by_axis_at_298_K_Å": {"V": {"a": 0.092, "b": 0.086, "c": 0.11}, "P": {"a": 0.087, "b": 0.088, "c": 0.1}, "S": {"a": 0.101, "b": 0.101, "c": 0.117}}}, "ground_state": {"method": "r²SCAN+rVV10", "program": "dft", "energy_above_hull_meV_per_atom": 35, "magnetic_order": "ferromagnetic", "kind_of_order_is_decided_in_this_method": false}, "notes_on_the_results": {"notes": ["For the interpolation, each force constant, apart from the dipoles' part, which is summed by Ewald's method, is shared among its pair's periodic images, with weights that fall as the seventh power of their distance, and the shares are then adjusted to meet Born and Huang's conditions of rotational invariance and zero stress. That leaves the modes at the superlattice's own wavevectors as they were calculated.", "Calculated apart, the lowest mode is 17 cm⁻¹ at q = (1/8, 0, 0), where the interpolation gives 19.", "The zone's boundary is listed only where a wave doubles the cell. The softest mode there has 62% of its kinetic energy on S, 21% on P and 17% on V, and moves the atoms mostly along b.", "The displacements are rough, since they rest on long waves that slide layers, chains or molecules past one another.", "The forces are those of its calculated ferromagnetic order at 0 K.", "The dispersion's lines are in the reciprocal axes of the conventional cell, and run from Γ up to the wave that doubles the primitive cell. A point with * is interpolated, which is least sure for the lowest branches, and can make a real mode imaginary, or an imaginary one real. At ζ = 0 the longitudinal modes have their shift for that direction.", "The remaining notes are on the crystal's structure and ground state.", "The crystal's relaxation began in space group R3 with 9 atoms in the primitive cell, and didn't keep that symmetry."]}, "run_times": {"this_property": ["r²SCAN+rVV10 single point, 272 runs (spin-polarised): from 18 s (9 atoms, 384 k-points) to 5.2 min (72 atoms, 42 k-points) on 16 vCPUs (AMD EPYC), summing to 4.8 h.", "PBEsol+U single point, 8 runs (spin-polarised): from 16 s (36 atoms, 16 k-points) to 73 s (36 atoms, 64 k-points) on 16 vCPUs (AMD EPYC), summing to 3.5 min.", "PBEsol+U search for the lowest filling of the orbitals (36 atoms, 6 k-points, spin-polarised, light settings): 3.1 min on 4 vCPUs (AMD EPYC).", "PBEsol+U relaxation, 2 runs (36 atoms, spin-polarised): 72 s (60 k-points, 2 steps) and 2.5 min (32 k-points, 11 steps) on 16 vCPUs (AMD EPYC).", "PBEsol+U single point with band energies, 3 runs (9 atoms, 245 k-points, spin-polarised): from 16 s (bands at 15 k-points) to 28 s (bands at 376 k-points) on 16 vCPUs (AMD EPYC), summing to 62 s.", "PBEsol+U DFPT permittivity and Born charges with their ground state (9 atoms, 245 k-points, further k-points of its own for the field's response, spin-polarised): 1.8 min on 16 vCPUs (AMD EPYC).", "phonopy, phonon spectrum and thermal properties from given force constants (9 atoms): 4 s on 4 vCPUs (AMD EPYC).", "phonopy, phonon spectrum and thermal properties from given force constants (9 atoms): 44 s on 1 vCPU (Intel Xeon).", "phonopy, phonon density of states from given force constants (9 atoms): 18 s on 1 vCPU (Intel Xeon).", "phonopy, phonon dispersion from given force constants (9 atoms): 1 s on 1 vCPU (Intel Xeon).", "Together these used 80 vCPU-hours."]}}